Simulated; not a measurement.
{"material": "amorphous Nb₀.₉Zr₀.₁O₂.₄₅ on monolayer WSe₂", "family": "amorphous insulators on monolayer channels", "design": {"channel": "WSe2", "host": "Nb", "guest": "Zr", "share": 0.1, "nitrogen": 0}, "what": "one periodic stack of amorphous Nb₀.₉Zr₀.₁O₂.₄₅ and monolayer WSe₂, with two interfaces", "formula": "Nb30W12Zr3H8O85Se24", "method": "A stack is periodic, with one perfect trigonal prismatic sheet of 12 formula units between the two faces of a film of the insulator. The film was melted and quenched alone by the learned potential PET-MAD, with every mass set to 25 u, and four hydrogens on each face, which extra anions balance (two H₂O in an oxide). Restraints kept it within 21 Å, the anions apart, and each hydrogen on an anion near its face. That potential, with D3's dispersion, laid the sheet on the film and set the stack's height. Then r²SCAN+rVV10 relaxed its atoms for up to about eight steps at Γ, and r²SCAN at one other k-point lined up the sheet and the film's middle by the potentials at their atoms. The insulator's edges are medians over 6 cells of the glass alone, which PET-MAD quenched and r²SCAN relaxed. They are from PBE0 with 1/ε∞ of exact exchange, in one snapshot of PET-MAD's zero-point and 300 K vibrations. The sheet is cut from the 2H crystal, as r²SCAN+rVV10 relaxes that. Its edges are the free sheet's in HSE06, each moved as spin–orbit coupling moves r²SCAN's. The code is our DFT code, but for the crystal, the spin–orbit shifts and the glass's ε∞, which are VASP's.", "check_against_measurements": {"summary": "This method failed its check, against 20 barriers for holes by photoemission on MoS₂ and WS₂ of one or more layers. A change of insulator was 1.31 eV off (root mean square), where 0.5 was allowed and predicting no change gives 1.28. The values were 1.0 eV off, and the worst, one each of TiO₂ and ZnO, 2.5 eV. Three changes of channel on silica were 0.95 eV off, against 0.57. Six conduction edges by internal photoemission were from 0.4 eV too low to 1.4 eV too high. These figures are from before hydrogen was tethered to the anions in the melt. The channel's gap, which the barrier for electrons subtracts, is unchecked, as are the density, the permittivity and the bonds.", "properties": {}}, "caveats": ["The barriers rest on the dipoles of the film's faces, which the potential and the assumed amount of hydrogen set, and the standard errors leave that out. The potential feels no long-range field, and nothing keeps a film unpolarised. So a stack's barriers are for the film's middle, between faces whose own can differ by 2 eV. An insulator that is grown on a sheet may meet it quite differently, and its screening of the sheet's gap isn't included.", "A stack has a gap if r²SCAN gives it over 0.3 eV at its one k-point. The others are averaged in, and the mean is unsound if they are the majority.", "By our own rule, a cell is partly crystallised if its cations' strongest Bragg peak is over half a perfect crystal's. Glassy ones have 0.15 to 0.4 of it, and some lie between.", "The hybrid's gaps of these glasses can miss those of real films by about 2 eV either way. Silica's is 9.9 eV against a measured 8.9 (Afanas'ev and Stesmans, 2000).", "The quick quench leaves defects in some films, such as molecules of water, or silicon with under four anions."], "this_stack": {"electron_barrier_ev": -0.164, "hole_barrier_ev": 3.781, "r2scan_gap_at_one_k_point_ev": 1.124}, "mean_of_all_stacks": {"electron_barrier_ev": -0.412, "hole_barrier_ev": 4.029, "percent_with_a_gap": 100.0}, "partly_crystallised": false, "strongest_bragg_peak_of_the_cations": 0.263, "closest_pair_across_without_hydrogen": {"atoms": "Se–O", "angstrom": 3.06}, "hydrogens_on_no_anion": 0, "oxygens_with_two_or_more_hydrogens": 3, "quench_ps": 14.4, "structure_from_learned_potential": {"lattice_angstrom": [[11.424, 0.0, 0.0], [-5.712, 9.894, 0.0], [0.0, 0.0, 25.233]], "sites_fractional": [["W", 0.1583, 0.6852, 0.0595], ["Se", 0.8251, 0.3521, 0.9937], ["Se", 0.8233, 0.3521, 0.126], ["W", 0.3254, 0.0189, 0.059], ["Se", 0.9918, 0.6855, 0.9936], ["Se", 0.9917, 0.6853, 0.1255], ["W", 0.1591, 0.187, 0.0595], ["Se", 0.8254, 0.8527, 0.994], ["Se", 0.8244, 0.8516, 0.1256], ["W", 0.3252, 0.5194, 0.0595], ["Se", 0.9907, 0.1883, 0.9957], ["Se", 0.9917, 0.1859, 0.1257], ["W", 0.4919, 0.8521, 0.0593], ["Se", 0.1579, 0.5186, 0.9937], ["Se", 0.1592, 0.52, 0.1259], ["W", 0.4919, 0.3525, 0.0589], ["Se", 0.1577, 0.0185, 0.994], ["Se", 0.1581, 0.0197, 0.1244], ["W", 0.6581, 0.6853, 0.0593], ["Se", 0.3247, 0.3526, 0.9934], ["Se", 0.3257, 0.3526, 0.1252], ["W", 0.8235, 0.0184, 0.06], ["Se", 0.4917, 0.6853, 0.9932], ["Se", 0.4921, 0.6858, 0.1254], ["W", 0.658, 0.1853, 0.0595], ["Se", 0.3251, 0.8518, 0.9932], ["Se", 0.3252, 0.8525, 0.125], ["W", 0.8248, 0.5187, 0.0595], ["Se", 0.4919, 0.1853, 0.9931], ["Se", 0.4909, 0.1855, 0.125], ["W", 0.991, 0.8513, 0.0596], ["Se", 0.6589, 0.519, 0.9931], ["Se", 0.6579, 0.5186, 0.1251], ["W", 0.9913, 0.3544, 0.0605], ["Se", 0.6585, 0.019, 0.9935], ["Se", 0.6573, 0.0186, 0.1258], ["O", 0.8923, 0.956, 0.5357], ["O", 0.8615, 0.3237, 0.6452], ["O", 0.6529, 0.2573, 0.4867], ["O", 0.6044, 0.7352, 0.6743], ["O", 0.4079, 0.1257, 0.6816], ["Nb", 0.5402, 0.7682, 0.6065], ["Nb", 0.524, 0.5321, 0.5006], ["O", 0.5224, 0.0427, 0.7834], ["O", 0.5655, 0.6798, 0.5526], ["O", 0.3084, 0.7555, 0.4739], ["O", 0.4576, 0.367, 0.4562], ["O", 0.2915, 0.2712, 0.6311], ["O", 0.6142, 0.0585, 0.4202], ["Nb", 0.343, 0.2753, 0.8299], ["O", 0.6301, 0.4751, 0.5358], ["O", 0.7176, 0.0115, 0.3274], ["O", 0.1087, 0.7203, 0.5502], ["Nb", 0.0297, 0.3272, 0.4962], ["Nb", 0.0927, 0.5553, 0.4072], ["Nb", 0.6049, 0.6143, 0.8245], ["O", 0.1601, 0.081, 0.5597], ["O", 0.3456, 0.9708, 0.3768], ["O", 0.8706, 0.1889, 0.5365], ["O", 0.4917, 0.0698, 0.2641], ["O", 0.0052, 0.0701, 0.892], ["Zr", 0.1489, 0.6694, 0.7435], ["O", 0.1748, 0.8574, 0.7411], ["O", 0.7146, 0.7817, 0.8612], ["O", 0.2826, 0.9618, 0.476], ["O", 0.7669, 0.954, 0.7681], ["O", 0.6753, 0.6792, 0.4628], ["Nb", 0.6133, 0.3098, 0.5651], ["O", 0.3168, 0.9679, 0.5888], ["Nb", 0.9788, 0.9955, 0.6007], ["O", 0.9642, 0.5636, 0.785], ["O", 0.1889, 0.2863, 0.8139], ["Nb", 0.7717, 0.7024, 0.6884], ["O", 0.4653, 0.8126, 0.3947], ["Nb", 0.3411, 0.0152, 0.2962], ["O", 0.9502, 0.1303, 0.6264], ["O", 0.6025, 0.3168, 0.3812], ["Nb", 0.9337, 0.6034, 0.519], ["O", 0.819, 0.6316, 0.629], ["O", 0.3337, 0.8152, 0.2891], ["O", 0.0931, 0.7332, 0.4161], ["O", 0.2963, 0.1831, 0.8889], ["O", 0.0256, 0.5165, 0.4822], ["O", 0.7752, 0.5256, 0.7159], ["O", 0.3508, 0.4053, 0.5382], ["Nb", 0.1033, 0.9809, 0.7461], ["O", 0.5036, 0.9758, 0.5093], ["O", 0.4169, 0.5818, 0.4486], ["Nb", 0.2958, 0.8312, 0.5415], ["O", 0.9388, 0.2393, 0.7554], ["O", 0.424, 0.2114, 0.5568], ["O", 0.1099, 0.1384, 0.7257], ["O", 0.2125, 0.9543, 0.2393], ["O", 0.3769, 0.7651, 0.5877], ["Nb", 0.8403, 0.9545, 0.8307], ["O", 0.1546, 0.4954, 0.7694], ["O", 0.4775, 0.6777, 0.798], ["O", 0.7069, 0.0793, 0.6915], ["Zr", 0.7448, 0.1379, 0.7779], ["Nb", 0.7827, 0.4449, 0.7909], ["Zr", 0.2787, 0.2153, 0.501], ["O", 0.7342, 0.5532, 0.8334], ["O", 0.7257, 0.9553, 0.4688], ["O", 0.0251, 0.9362, 0.4496], ["Nb", 0.7833, 0.1409, 0.6287], ["Nb", 0.1562, 0.9208, 0.4164], ["Nb", 0.1253, 0.3303, 0.7477], ["O", 0.1248, 0.4116, 0.5586], ["O", 0.9185, 0.8129, 0.7258], ["O", 0.5776, 0.7169, 0.3501], ["Nb", 0.291, 0.1009, 0.6237], ["O", 0.2975, 0.1156, 0.7797], ["Nb", 0.6728, 0.9118, 0.3826], ["Nb", 0.4087, 0.6065, 0.3788], ["O", 0.2439, 0.6119, 0.3576], ["O", 0.1345, 0.3718, 0.6706], ["O", 0.8451, 0.4677, 0.5686], ["Nb", 0.4882, 0.1663, 0.7516], ["O", 0.8062, 0.5125, 0.4549], ["O", 0.8404, 0.8553, 0.6363], ["O", 0.2949, 0.7658, 0.8137], ["O", 0.5258, 0.3166, 0.7964], ["O", 0.8908, 0.7359, 0.5121], ["O", 0.799, 0.0835, 0.8521], ["O", 0.0077, 0.9545, 0.8093], ["O", 0.9253, 0.4526, 0.376], ["Nb", 0.441, 0.6232, 0.7258], ["O", 0.1297, 0.942, 0.3402], ["O", 0.7827, 0.3067, 0.8276], ["Nb", 0.8513, 0.4887, 0.6541], ["O", 0.8231, 0.8847, 0.3954], ["Nb", 0.2457, 0.4039, 0.6132], ["O", 0.3878, 0.5649, 0.6342], ["O", 0.3344, 0.6994, 0.7115], ["Nb", 0.8296, 0.8522, 0.4707], ["O", 0.0277, 0.5896, 0.6764], ["O", 0.3482, 0.4408, 0.7335], ["Nb", 0.4276, 0.9283, 0.4364], ["Nb", 0.7569, 0.3543, 0.4225], ["Nb", 0.7009, 0.1076, 0.4985], ["O", 0.3683, 0.1913, 0.3179], ["O", 0.109, 0.2239, 0.4862], ["O", 0.6313, 0.6203, 0.7492], ["O", 0.1271, 0.4182, 0.4286], ["O", 0.2718, 0.1516, 0.4202], ["O", 0.6639, 0.9469, 0.5942], ["O", 0.3922, 0.4326, 0.3584], ["O", 0.1175, 0.9834, 0.6527], ["Nb", 0.4197, 0.2914, 0.3808], ["O", 0.8487, 0.2532, 0.4474], ["O", 0.6833, 0.2746, 0.7384], ["O", 0.6394, 0.3541, 0.6335], ["O", 0.4621, 0.4668, 0.8572], ["O", 0.6624, 0.166, 0.5748], ["H", 0.2444, 0.9422, 0.2055], ["H", 0.4276, 0.8402, 0.2853], ["H", 0.2933, 0.7409, 0.3154], ["H", 0.0526, 0.9461, 0.3272], ["H", 0.0997, 0.0947, 0.8861], ["H", 0.0054, 0.1504, 0.9041], ["H", 0.3548, 0.7274, 0.8163], ["H", 0.3558, 0.8613, 0.8068]]}, "structure_after_r2scan": {"lattice_angstrom": [[11.424, 0.0, 0.0], [-5.712, 9.894, 0.0], [0.0, 0.0, 25.233]], "sites_fractional": [["W", 0.1581, 0.738, 0.0573], ["Se", 0.8246, 0.4051, 0.9911], ["Se", 0.8246, 0.4051, 0.1239], ["W", 0.3257, 0.072, 0.0576], ["Se", 0.9914, 0.7383, 0.9912], ["Se", 0.9915, 0.7377, 0.1238], ["W", 0.1587, 0.2386, 0.0576], ["Se", 0.8251, 0.9051, 0.9915], ["Se", 0.8241, 0.9045, 0.1239], ["W", 0.3248, 0.5713, 0.0572], ["Se", 0.991, 0.2396, 0.9922], ["Se", 0.9913, 0.2386, 0.1236], ["W", 0.4925, 0.9051, 0.057], ["Se", 0.1581, 0.5717, 0.9911], ["Se", 0.1588, 0.572, 0.1237], ["W", 0.4916, 0.4047, 0.0573], ["Se", 0.1582, 0.0701, 0.9924], ["Se", 0.1581, 0.072, 0.1237], ["W", 0.6581, 0.7382, 0.0573], ["Se", 0.3251, 0.4047, 0.991], ["Se", 0.3252, 0.4051, 0.1236], ["W", 0.824, 0.0712, 0.0576], ["Se", 0.4917, 0.7379, 0.9907], ["Se", 0.4915, 0.7381, 0.1233], ["W", 0.6585, 0.2381, 0.0576], ["Se", 0.3251, 0.9053, 0.9911], ["Se", 0.3258, 0.9044, 0.1231], ["W", 0.8248, 0.5714, 0.0574], ["Se", 0.4923, 0.2382, 0.9912], ["Se", 0.492, 0.2385, 0.1239], ["W", 0.991, 0.9043, 0.0579], ["Se", 0.6584, 0.5716, 0.991], ["Se", 0.6581, 0.5716, 0.1235], ["W", 0.9914, 0.4061, 0.0576], ["Se", 0.6585, 0.0719, 0.9909], ["Se", 0.6579, 0.0711, 0.1238], ["O", 0.8912, 0.9377, 0.5372], ["O", 0.8569, 0.3067, 0.646], ["O", 0.6533, 0.2395, 0.4878], ["O", 0.6026, 0.7194, 0.6746], ["O", 0.4131, 0.1094, 0.6797], ["Nb", 0.5399, 0.7529, 0.607], ["Nb", 0.5253, 0.5175, 0.5006], ["O", 0.5255, 0.0288, 0.7825], ["O", 0.5668, 0.6663, 0.5525], ["O", 0.3089, 0.7357, 0.4735], ["O", 0.456, 0.3533, 0.4562], ["O", 0.2952, 0.2566, 0.632], ["O", 0.6123, 0.0403, 0.4207], ["Nb", 0.3522, 0.2694, 0.8286], ["O", 0.6299, 0.4592, 0.5357], ["O", 0.7251, 0.9987, 0.3296], ["O", 0.1064, 0.7001, 0.5492], ["Nb", 0.0266, 0.3091, 0.4975], ["Nb", 0.0931, 0.5358, 0.4083], ["Nb", 0.6118, 0.6074, 0.8263], ["O", 0.1589, 0.0669, 0.5605], ["O", 0.3397, 0.9502, 0.3775], ["O", 0.8671, 0.1709, 0.5386], ["O", 0.4827, 0.0439, 0.265], ["O", 0.0134, 0.0796, 0.8891], ["Zr", 0.1502, 0.6546, 0.7439], ["O", 0.1787, 0.8454, 0.7431], ["O", 0.7201, 0.7735, 0.8631], ["O", 0.2814, 0.9399, 0.4764], ["O", 0.7852, 0.9477, 0.7702], ["O", 0.674, 0.6629, 0.462], ["Nb", 0.6142, 0.2937, 0.566], ["O", 0.3105, 0.9491, 0.5876], ["Nb", 0.9798, 0.9799, 0.6021], ["O", 0.9652, 0.5442, 0.7842], ["O", 0.1961, 0.2782, 0.8131], ["Nb", 0.7727, 0.6889, 0.6903], ["O", 0.4651, 0.7972, 0.3926], ["Nb", 0.3322, 0.9944, 0.2958], ["O", 0.9511, 0.1152, 0.6272], ["O", 0.6002, 0.2959, 0.3828], ["Nb", 0.9302, 0.5839, 0.5191], ["O", 0.8175, 0.6147, 0.6299], ["O", 0.3097, 0.7885, 0.2887], ["O", 0.0883, 0.7132, 0.4188], ["O", 0.3019, 0.1749, 0.8862], ["O", 0.0231, 0.4956, 0.4831], ["O", 0.7751, 0.5119, 0.7171], ["O", 0.3505, 0.3905, 0.5384], ["Nb", 0.1051, 0.9665, 0.7492], ["O", 0.5006, 0.9572, 0.5096], ["O", 0.4169, 0.5671, 0.4481], ["Nb", 0.2937, 0.8134, 0.5411], ["O", 0.9421, 0.2321, 0.7572], ["O", 0.424, 0.1962, 0.5573], ["O", 0.114, 0.1253, 0.7281], ["O", 0.207, 0.9521, 0.2397], ["O", 0.3773, 0.7506, 0.5876], ["Nb", 0.8474, 0.9484, 0.8356], ["O", 0.1669, 0.487, 0.7682], ["O", 0.479, 0.6658, 0.7992], ["O", 0.709, 0.0602, 0.6929], ["Zr", 0.7467, 0.1225, 0.7795], ["Nb", 0.7817, 0.4287, 0.7917], ["Zr", 0.2785, 0.2011, 0.5018], ["O", 0.7376, 0.543, 0.8323], ["O", 0.7229, 0.9374, 0.4707], ["O", 0.0269, 0.9206, 0.4527], ["Nb", 0.7831, 0.1241, 0.6299], ["Nb", 0.1528, 0.9008, 0.4174], ["Nb", 0.1276, 0.3166, 0.7481], ["O", 0.1233, 0.3934, 0.5595], ["O", 0.9206, 0.7995, 0.7271], ["O", 0.5846, 0.7032, 0.3522], ["Nb", 0.2922, 0.0861, 0.6241], ["O", 0.3066, 0.1074, 0.7781], ["Nb", 0.6746, 0.8983, 0.3841], ["Nb", 0.4131, 0.5918, 0.3781], ["O", 0.2435, 0.5927, 0.3591], ["O", 0.1359, 0.3547, 0.6709], ["O", 0.843, 0.4487, 0.569], ["Nb", 0.4918, 0.1526, 0.7505], ["O", 0.8045, 0.4926, 0.4551], ["O", 0.8406, 0.8394, 0.6375], ["O", 0.2922, 0.749, 0.815], ["O", 0.5345, 0.3061, 0.7949], ["O", 0.8865, 0.7157, 0.5128], ["O", 0.792, 0.0686, 0.8542], ["O", 0.0149, 0.9427, 0.8126], ["O", 0.9251, 0.4332, 0.3775], ["Nb", 0.4413, 0.6106, 0.7276], ["O", 0.1217, 0.921, 0.3419], ["O", 0.7794, 0.2905, 0.8288], ["Nb", 0.8504, 0.4735, 0.6555], ["O", 0.8285, 0.8749, 0.3979], ["Nb", 0.2472, 0.3882, 0.6134], ["O", 0.3875, 0.5504, 0.6328], ["O", 0.3381, 0.6893, 0.7098], ["Nb", 0.8298, 0.8359, 0.472], ["O", 0.0278, 0.5752, 0.6766], ["O", 0.3553, 0.4281, 0.733], ["Nb", 0.4251, 0.9085, 0.4358], ["Nb", 0.7563, 0.334, 0.4228], ["Nb", 0.6975, 0.0875, 0.5003], ["O", 0.3664, 0.1722, 0.3198], ["O", 0.1059, 0.2059, 0.4873], ["O", 0.6344, 0.6115, 0.7504], ["O", 0.1252, 0.3983, 0.4299], ["O", 0.2735, 0.1334, 0.4221], ["O", 0.6639, 0.9325, 0.5945], ["O", 0.3951, 0.4177, 0.3588], ["O", 0.1186, 0.9698, 0.6537], ["Nb", 0.4189, 0.2738, 0.3813], ["O", 0.8467, 0.2318, 0.4484], ["O", 0.6888, 0.2608, 0.7378], ["O", 0.6373, 0.3399, 0.6341], ["O", 0.469, 0.4576, 0.8571], ["O", 0.6584, 0.1473, 0.5763], ["H", 0.2357, 0.9562, 0.2033], ["H", 0.3974, 0.8042, 0.2774], ["H", 0.2771, 0.7169, 0.3162], ["H", 0.0417, 0.9192, 0.3284], ["H", 0.1079, 0.1026, 0.8847], ["H", 0.0106, 0.154, 0.9067], ["H", 0.354, 0.7128, 0.8184], ["H", 0.351, 0.8457, 0.8099]]}, "definitions": "The barrier for holes is the channel's valence edge less the insulator's, and that for electrons is the insulator's conduction edge less the channel's. By our own rule, the glass's valence edge passes over one filled level for every 20 anions, which in oxides usually puts it 0.2 to 0.7 eV under the highest, and with nitrogen can put it further. Its conduction edge passes over up to as many empty levels that are spread over fewer than ten atoms.", "run_times": ["r²SCAN and HSE06 on the channel in our DFT code, 2 runs (3 to 12 atoms): 24 to 45 s each on 16 vCPUs (AMD EPYC, Intel Xeon).", "melt, quench and vibrations of the glass with PET-MAD, 6 runs (100 atoms): 1,898 to 2,114 s each on 4 vCPUs (AMD EPYC).", "r²SCAN relaxation of the glass in our DFT code, 6 runs (100 atoms): 199 to 458 s each on 16 vCPUs (AMD EPYC).", "levels of the glass in our DFT code, once with HSE06 and twice with dielectric-dependent PBE0, 6 runs (100 atoms): 321 to 491 s each on 16 vCPUs (AMD EPYC, Intel Xeon).", "melt and quench of the film with PET-MAD, 16 runs (126 atoms): 1,323 to 2,198 s each on 4 vCPUs (AMD EPYC, Intel Xeon).", "relaxation of the sheet on the film with PET-MAD and D3, 16 runs (162 atoms): 362 to 617 s each on 4 vCPUs (AMD EPYC).", "r²SCAN+rVV10 relaxation of the stack in our DFT code, 16 runs (162 atoms): 83 to 494 s each on 16 vCPUs (AMD EPYC, Intel Xeon)."]}